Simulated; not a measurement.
{"formula": "SnSbF5", "space_group": "Cc", "property": "electronic permittivity and Born charges", "method": {"name": "HSE06 perturbation theory, with the ions held, on the structure from r²SCAN", "program": "dft", "known_error": "In our tests of HSE06 on 19 crystals without moments, the electronic permittivity was typically 2% from the measured one, and at worst 35% too low."}, "notes": ["The indices and the reflectance, at normal incidence, hold well below the gap and above the vibrations, and the polarisability is by Clausius and Mossotti's relation. A single permittivity is a mean over directions, and the single index and the reflectance follow from the mean electronic permittivity. The principal indices are listed lowest first, and the birefringence is their spread.", "Tensors have x along a and y in the plane of a and b, and a Born tensor is that of the atom at its site's listed position, with a row for each direction of the field. An element's sites are numbered in the structure's order.", "The structure's stability wasn't tested in HSE06.", "The values leave out spin–orbit coupling.", "The remaining notes are on the crystal's structure and ground state.", "The gap of a halide in r²SCAN is typically 25 to 35% too narrow, by our tests."], "caution": "The crystal's structure or ground state is in some doubt; see the notes after the results.", "structure": {"cell": {"a": 7.699, "b": 6.917, "c": 9.104, "beta": 101.02}, "sites": [["Sn", "4a", 0, 0.0091, 0], ["Sb", "4a", -0.0103, 0.5242, 0.7882], ["F", "4a", 0.0809, 0.2272, 0.8633], ["F", "4a", -0.0393, 0.2125, 0.1642], ["F", "4a", 0.1152, 0.4486, 0.6352], ["F", "4a", 0.2395, 0.6439, 0.8765], ["F", "4a", 0.2755, 0.0657, 0.1148]], "relaxed_in": "r²SCAN", "starting_structure": "a calculated one from the Alexandria database"}, "values": {"electronic_permittivity": 2.96, "refractive_index": 1.72, "principal_refractive_indices": [1.645, 1.749, 1.762], "birefringence": 0.117, "reflectance_below_the_gap": 0.07, "electronic_polarisability_Å3_per_formula_unit": 11.2, "electronic_permittivity_tensor": [[2.87, 0, 0.2], [0, 3.06, 0], [0.2, 0, 2.94]], "born_charges_e": [{"site": "Sn", "mean": 3.09, "tensor": [[3.4, -0.15, 0.62], [-0.05, 2.94, -0.14], [0.52, -0.03, 2.92]]}, {"site": "Sb", "mean": 4.11, "tensor": [[3.84, 0.6, 0.77], [0.03, 4.34, -0.05], [0.89, -0.26, 4.17]]}, {"site": "F1", "mean": -1.52, "tensor": [[-0.84, -0.14, 0.16], [0.02, -2.62, 0.86], [0.09, 1.08, -1.11]]}, {"site": "F2", "mean": -1.55, "tensor": [[-0.6, 0.3, 0.24], [0.32, -2.25, -1.3], [0.28, -1.31, -1.79]]}, {"site": "F3", "mean": -1.1, "tensor": [[-1.07, 0.07, 0.42], [0.27, -0.8, -0.36], [0.44, -0.19, -1.44]]}, {"site": "F4", "mean": -1.51, "tensor": [[-2.56, 0, -0.83], [-0.12, -0.95, -0.01], [-1.03, -0.03, -1.01]]}, {"site": "F5", "mean": -1.52, "tensor": [[-2.17, -0.01, -1.37], [0.2, -0.65, 0.4], [-1.2, 0.14, -1.75]]}]}, "ground_state": {"method": "r²SCAN", "program": "dft", "energy_above_hull_meV_per_atom": 33, "magnetic_order": "none"}, "notes_on_the_results": {"notes": ["The remaining notes are on the crystal's structure and ground state.", "The crystal's relaxation moved far from the starting structure.", "The crystal lies 33 meV per atom above another structure of this formula, one built by analogy with a form of BaSbF₅, in space group Pbcm."]}, "run_times": {"this_property": ["HSE06 single point (14 atoms, 16 k-points): 12 s on 16 vCPUs (Intel Xeon).", "HSE06 DFPT permittivity and Born charges with their ground state (14 atoms, 16 k-points, further k-points of its own for the field's response): 59 s on 16 vCPUs (AMD EPYC).", "Together these used 19 vCPU-minutes."]}}